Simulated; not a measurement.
{"formula": "MgIrAs", "space_group": "P-62m", "property": "optical response and colour of a metal", "method": {"name": "r²SCAN", "program": "dft", "known_error": "In our tests on 21 metals, its reflectance near 633 nm missed the measured one by 4 percentage points in the median, but by 19 to 28 in copper, TiN and AuAl₂, and in an earlier test by 38 in VN."}, "notes": ["The spectrum is that of independent particles, without local fields or spin–orbit coupling. The free electrons' damping isn't calculated, but taken as 0.1 eV. The transitions between bands are smeared by 0.1 eV, and their lifetimes, which would smooth peaks and dips, are left out.", "A reflectance is a flat surface's at normal incidence, and the colour is that of its mirror reflection in daylight. They and ε are means over polarisations. The film is free-standing and has that mean ε, and the sunlight is AM1.5G. The sphere is far smaller than the wavelength, and a value for a range is a mean over photon energy. The dip is the lowest clear local minimum from 390 to 750 nm, and its place is only rough.", "The lowest plasmon is taken as the first energy at which ε₁ rises through zero with an ε₂ under 2, or under 5 if that zero is sharp. The strongest peak of energy loss can lie far higher. Over 8 eV ε₁ often grazes zero, so the plasmon can be many eV wide, and another zero could have counted. Its energy hasn't been tested against measurement."], "caution": "Some of these results are doubtful; see the notes after them.", "values": {"unscreened_plasma_energy_of_free_electrons_eV": 4.43, "least_unscreened_plasma_energy_over_polarisations_eV": 1.67, "polarisation_of_plasmon_and_onset": "along c", "lowest_plasmon_eV": 19.39, "interband_onset_eV": null, "reflectance_percent": {"450 nm": 35, "550 nm": 45, "633 nm": 51, "650 nm": 52}, "permittivity_at_633_nm": {"ε1": 4.8, "ε2": 14}, "dip_in_reflectance": {"wavelength_nm": 440, "reflectance_percent": 34}, "interband_ε2": {"0.5 eV": 5.7, "0.75 eV": 8.2, "1 eV": 11, "1.25 eV": 13, "1.5 eV": 15, "2 eV": 14, "3 eV": 9.9, "5 eV": 9.3}, "colour_CIELAB": {"L*": 73, "a*": 2, "b*": 12, "C*": 12}, "sunlight_absorbed_by_an_opaque_piece_percent": 48, "daylight_through_a_10_nm_film_percent": 36, "width_of_hyperbolic_range_eV": 1.02, "absorption_of_a_small_sphere_in_water_um2_per_um3": {"400 to 700 nm": 17, "700 to 1350 nm": 4.2}, "mean_interband_ε2_from_800_to_2500_nm": 11}, "structure": {"cell": {"a": 6.547, "c": 3.89}, "sites": [["Mg", "3f", 0.4204, 0, 0], ["Ir", "3g", 0.7554, 0, 0.5], ["As", "1a", 0, 0, 0], ["As", "2d", "1/3", "2/3", 0.5]], "relaxed_in": "r²SCAN", "starting_structure": "a calculated one from the Alexandria database"}, "ground_state": {"method": "r²SCAN", "program": "dft", "energy_above_hull_meV_per_atom": 80, "magnetic_order": "none"}, "notes_on_the_results": {"notes": ["The free electrons' plasma energy is 4.43 eV (1.7 across c and 7.3 along c). The plasmon is given for light polarised along c, where the crystal conducts best. That polarisation's ε₁ first rises through zero at 2.52 eV, but with an ε₂ of 5.3 that is too damped to count as a plasmon. The lowest zero that is sharp, or has little loss, is the plasmon at 19.39 eV.", "Up to 8 eV, the mean ε₂ of the transitions between bands has local peaks of 16 at 1.4 eV, 15 at 3.8 eV and 11 at 5.4 eV. For light polarised along c, the ε₂ of the transitions between bands is already over 1 at 0.3 eV, the lowest energy that is looked at, so no onset is given. A clear window, in which it stays under 1 just above the plasmon, is looked for only where the plasmon lies under 5 eV.", "At 633 nm, by axis, ε is 11 + 18i across c and −6.6 + 8.1i along c. Depending on the polarisation, it reflects 46% across c and 61% along c, a contrast of 14 points by the unrounded values.", "Between 0.5 and 5 eV, a small sphere of it in water absorbs with its most prominent peak at 2.35 eV, where its cross-section for each volume is 22 μm² per μm³ and ε is −2.3 + 5.1i for the polarisation that absorbs most. By 5 eV that cross-section has risen further, to 35. The sphere's plasmon needs ε₁ near −3.5 and a small ε₂.", "From 0.37 eV to 1.39 eV the crystal is hyperbolic: ε₁ is negative for one polarisation and positive for another, and in both larger in size than ε₂. The loss matters least at 0.61 eV, where ε is 21 + 7.2i across c and −126 + 30i along c. Its lower end is set by the positive ε₁, and just beyond it ε is 8.1 + 9.0i across c. Its upper end is set by the positive ε₁, and just beyond it ε is 19 + 19i across c.", "Its free electrons move almost only along one direction. Such a metal often opens a gap by a Peierls distortion, which needs a larger cell or less symmetry than the relaxation allows."]}, "run_times": {"this_property": ["r²SCAN single point with independent-particle optics (9 atoms, 539 k-points, 124 bands, k·p interpolation between the k-points): 2.2 min on 4 vCPUs (Intel Xeon)."]}}